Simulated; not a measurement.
{"title": "Electromigration barriers: the Si adatom on NbSi2(11-20)", "crystal": {"formula": "NbSi2", "structure": "C40", "space group": "P6_222 (180)", "r²SCAN conventional cell's edges in Å, and its angles": [4.794, 4.794, 6.582, 90.0, 90.0, 120.0]}, "face": "An ideal cut, bare and relaxed, with no search for a reconstruction or segregation. It has Nb and Si outermost. Of this plane's 2 ideal cuts it's the lowest in r²SCAN, at the exact composition. Those cuts are all between whole layers. A face with only part of its top layer wasn't among them, and can be lower.", "method": "Plane-wave PAW DFT, in a periodic slab of 72 atoms, 8.3 Å thick, with its lowest layers held, about 15 Å of vacuum and a dipole correction, at the perfect crystal's lattice at 0 K, with no spin–orbit coupling or zero-point energy. The learned potential PET-MAD proposed the starting structures, and gives none of the values. Structures and vibrations are r²SCAN's, without spin, with 0.25 eV of Gaussian smearing and k-points about 0.24 Å⁻¹ apart. Energies are single points on an interpolated mesh that is twice as fine, extrapolated from 0.15 eV of smearing to none, each with a search for lower electronic and magnetic states at 0.30 Å⁻¹. PBEsol and RPBE take those structures, scaled to their own volumes of the crystal. The smooth cutoff's middle is 360 eV in r²SCAN and 360 eV in the others. The vibrations of the saddle of hop 7 were run separately, in 4 minutes on an H100, and aren't among its listed runs.", "lab_check": "This method missed its lab check. The main method differed from 11 measured barriers of a metal's own adatom, on faces of Al, Cu, Ir, Rh and W, by 22% on average (9 too high), and gave no value for 1 more. Our limit for passing is 20%. Vacancies, formation energies and compounds' faces are unchecked.", "our_tests": "In r²SCAN, on pure metals, larger slabs moved 47 defects' easiest barriers on average by 5% of their mean size (0.29 eV at most, and 8 by over 10%), their formation energies by 10% (0.22 eV, and 22), and 39 activation energies by 4% (0.28 eV, and 7). Denser k-points moved barriers and activation energies by under 1% on average, and δD's prefactor by up to twofold. Compounds' faces weren't tested so. A search can miss a lower form or route. ", "about": "As this defect travels it carries 1 Si atom with it. A migration barrier is the highest saddle of the lowest route found on which the defect advances without end, over the lowest form that has the same atoms, which needn't lie on that route. How much it carries depends on its number too, so the activation energy adds its formation energy, with atoms taken from or given to the bulk. That is an effective energy at 300 °C, with the chemical potentials that the bulk's single defects set at the exact composition. δD is its number per area in equilibrium, with its vibrations' entropy, times its diffusion coefficient and an atom's volume, on a terrace with no steps or thermal expansion. Neither δD nor the activation energy is given where it forms for under 0.15 eV in this slab, since a face with so cheap a defect wouldn't stay as it was cut. Rates are from classical harmonic transition-state theory, with the forms in equilibrium with each other, and are poor for barriers under about 0.15 eV. All methods use r²SCAN's vibrations of all the free atoms, in which any mode under 1.0 THz counts as that, but for a saddle's unstable one. Diffusion is that of a walk on the listed hops. A hop with no prefactor of its own takes that of r²SCAN's limiting one, and a form with no vibrations of its own takes the entropy of r²SCAN's lowest. The walk's count of parallel paths can be threefold off. The temperatures stand for a working chip, an accelerated test and the hottest step in making its wiring, at zero pressure. The current's force isn't calculated here. Lengths are in Å, volumes in Å³, charges in e and moments in μB. Directions have three indices. Bader charges are rough, and are left out where the program found their basins unstable.", "search": {"about": "The potential tried the extra atom's hops, alone and in exchange with a neighbour. The defect could have at most two further misplaced atoms or empty sites, within about 5 Å, and no deeper than 1.6 Å. That width left out its displaced neighbours. A second search, from another seed, went on from the first. It sought no saddle over 7 eV. r²SCAN screened the likely hops by single points, and refined the lowest routes by climbing-image elastic bands.", "on the potential": {"forms": 12, "elastic bands": 202}, "in r²SCAN": {"single points": 30, "relaxations": 7, "elastic bands": 8}}, "supercell": [[6.5819, -8.3039, 0.0], [6.5819, 8.3039, 0.0], [0.0, 0.0, 23.0]], "top layers of the clean face, in r²SCAN": {"Si": {"mean Bader charge": -0.45}, "Nb": {"mean Bader charge": 0.88}}, "forms, with energies over each method's lowest": [{"form": 1, "energy, eV": {"r²SCAN": 0.0, "PBEsol": 0.0, "RPBE": 0.0}, "in r²SCAN": {"parts": [{"part": "Si adatom", "height over the top": 0.83, "straight beneath": "Nb, 4.4 down", "neighbours": {"Si": "2 at 2.46, 2 at 2.51"}, "Bader charge": -0.21}], "structure": {"elements, in order": "Si16Nb8Si33Nb16", "positions": [[5.4849, 5.4681, 6.5], [5.4849, 2.8358, 6.5], [3.2909, 3.4939, 7.6398], [7.6788, -3.4939, 7.6398], [3.2909, 0.6581, 7.7573], [7.6788, -0.6581, 7.7573], [5.4849, 1.3162, 8.8971], [12.0667, -1.3162, 8.8971], [5.4849, -2.8358, 6.5], [5.4849, -5.4681, 6.5], [9.8727, 3.4939, 7.6398], [7.6788, 4.81, 7.6398], [9.8727, 0.6581, 7.7573], [1.097, -0.6581, 7.7573], [12.0667, 1.3162, 8.8971], [5.4849, -1.3162, 8.8971], [5.4849, 0.0, 6.5], [7.6788, -6.2279, 7.6986], [9.8727, -2.076, 7.6986], [5.4849, 4.1519, 8.8971], [12.0667, 0.0, 6.5], [7.6788, 2.076, 7.6986], [3.2909, -2.076, 7.6986], [5.4849, -4.1519, 8.8971], [9.8777, -0.6602, 9.9892], [1.0921, 0.6601, 9.9889], [9.859, -3.4828, 10.0897], [7.6928, -4.821, 10.0894], [5.4896, 5.4671, 11.3294], [5.4776, 2.8663, 11.2919], [3.2814, 3.5006, 12.4275], [7.6885, -3.4999, 12.4274], [3.3182, 0.6575, 12.535], [7.652, -0.6572, 12.5354], [5.5126, 1.412, 13.6565], [12.0244, -1.3651, 13.7782], [9.8528, -0.6203, 14.8135], [1.1167, 0.621, 14.8147], [9.8165, -3.4754, 14.8451], [7.7359, -4.827, 14.8454], [3.2889, -0.6631, 9.9777], [7.6808, 0.6628, 9.9779], [3.2721, -3.488, 10.0822], [7.6975, 3.4881, 10.0827], [5.4923, -2.8665, 11.2918], [5.4803, -5.4671, 11.3294], [9.8665, 3.4929, 12.4219], [7.6853, 4.811, 12.4217], [9.8656, 0.6698, 12.552], [1.1041, -0.669, 12.5526], [5.5274, -6.9389, 13.7775], [5.4575, -1.4114, 13.6568], [3.2474, -0.6619, 14.7397], [7.7222, 0.6629, 14.7414], [3.2586, -3.4754, 14.8437], [7.7109, 3.4738, 14.8435], [5.4854, -0.0006, 15.6694], [7.6757, -2.0786, 10.0965], [3.2941, 2.0785, 10.0967], [5.4849, -0.0001, 11.2697], [7.7085, -6.2421, 12.4823], [9.8434, -2.0611, 12.4822], [5.4792, 4.1508, 13.6812], [7.6742, -2.0702, 14.7754], [3.2958, 2.0705, 14.7755], [7.6699, 6.2276, 10.0919], [9.8816, 2.0761, 10.0921], [12.0668, -0.0001, 11.3428], [7.683, 2.0815, 12.4486], [3.2871, -2.0815, 12.4489], [5.491, -4.1511, 13.681], [7.7264, 6.2083, 14.7506], [9.8261, 2.0958, 14.7507]]}}}, {"form": 2, "energy, eV": {"r²SCAN": 0.56, "PBEsol": 0.62, "RPBE": 0.44}, "in r²SCAN": {"parts": [{"part": "Si adatom", "height over the top": 1.65, "straight beneath": "no atom", "neighbours": {"Si": "2 at 2.32", "Nb": "2 at 2.80"}}]}}, {"form": 3, "energy, eV": {"r²SCAN": 0.59, "PBEsol": 0.46, "RPBE": 0.46}, "in r²SCAN": {"parts": [{"part": "Si adatom", "height over the top": 0.87, "straight beneath": "no atom", "neighbours": {"Si": "1 at 2.36, 1 at 2.52, 1 at 2.56", "Nb": "1 at 2.63, 1 at 2.90"}}]}}, {"form": 4, "energy, eV": {"r²SCAN": 0.97, "PBEsol": 0.96, "RPBE": 0.79}, "in r²SCAN": {"parts": [{"part": "Si adatom", "height over the top": 1.67, "straight beneath": "no atom", "neighbours": {"Si": "2 at 2.33", "Nb": "2 at 2.79"}}]}}, {"form": 5, "energy, eV": {"r²SCAN": 1.14, "PBEsol": 1.17, "RPBE": 0.94}, "in r²SCAN": {"parts": [{"part": "Si adatom", "height over the top": 1.85, "straight beneath": "no atom", "neighbours": {"Si": "1 at 2.37, 1 at 2.45", "Nb": "1 at 2.56"}}]}}, {"form": 6, "energy, eV": {"r²SCAN": 1.14, "PBEsol": 1.05, "RPBE": 0.96}, "in r²SCAN": {"parts": [{"part": "Si adatom", "height over the top": 1.31, "straight beneath": "no atom", "neighbours": {"Si": "1 at 2.43, 1 at 3.09", "Nb": "1 at 2.60, 1 at 2.64"}}]}}], "hops, with energies likewise": [{"hop": 1, "from form": 3, "to form": 1, "moves": ["Si goes 2.09 Å"], "saddle, eV": {"r²SCAN": 0.82, "PBEsol": 0.68, "RPBE": 0.67}}, {"hop": 2, "from form": 6, "to form": 3, "moves": ["Si goes 1.74 Å"], "saddle, eV": {"r²SCAN": 1.16, "PBEsol": 1.0, "RPBE": 0.96}}, {"hop": 3, "from form": 5, "to form": 2, "moves": ["Si goes 2.01 Å"], "saddle, eV": {"r²SCAN": 1.24, "PBEsol": 1.24, "RPBE": 1.02}}, {"hop": 4, "from form": 6, "to form": 6, "moves": ["Si goes 1.7 Å"], "saddle, eV": {"r²SCAN": 1.42, "PBEsol": 1.28, "RPBE": 1.21}, "r²SCAN Vineyard prefactor from form 1, THz": 160.0}, {"hop": 5, "from form": 3, "to form": 2, "moves": ["Si goes 2.51 Å, from off the sites to Si's site", "Si goes 2.13 Å, from Si's site to off the sites"], "saddle, eV": {"r²SCAN": 1.54, "PBEsol": 1.6, "RPBE": 1.43}, "r²SCAN Vineyard prefactor from form 1, THz": 44.0}, {"hop": 6, "from form": 3, "to form": 5, "moves": ["Si goes 2.57 Å"], "saddle, eV": {"r²SCAN": 1.56, "PBEsol": 1.53, "RPBE": 1.32}, "r²SCAN Vineyard prefactor from form 1, THz": 29.0}, {"hop": 7, "from form": 3, "to form": 4, "moves": ["Si goes 2.25 Å, from off the sites to Si's site", "Si goes 2.05 Å, from Si's site to off the sites"], "saddle, eV": {"r²SCAN": 1.62, "PBEsol": 1.63, "RPBE": 1.48}, "r²SCAN Vineyard prefactor from form 1, THz": 41.0}], "directions": {"along [001]": {"the hops in one period of r²SCAN's route, each in some orientation and sense": [5, 5, 1, 1], "limiting hop": {"r²SCAN": 5, "PBEsol": 6, "RPBE": 6}, "migration barrier, eV": {"r²SCAN": 1.54, "PBEsol": 1.53, "RPBE": 1.32, "spread": "0.22 eV, or 15% of their mean size"}, "rates": {"r²SCAN unstable mode, i THz": 2.3, "r²SCAN Vineyard prefactor from form 1, in the fixed cell, THz": 44.0, "prefactor in a method with another limiting hop or lowest form, from r²SCAN's vibrations of those, as used, THz": {"PBEsol": 29.0, "RPBE": 29.0}, "log10 of the passages over one such saddle each way, per second, over the number of defects in the lowest form": {"100 °C": {"r²SCAN": -7.2, "PBEsol": -7.2, "RPBE": -4.3, "spread": 2.9}, "300 °C": {"r²SCAN": 0.1, "PBEsol": 0.0, "RPBE": 1.9, "spread": 1.9}, "400 °C": {"r²SCAN": 2.1, "PBEsol": 2.0, "RPBE": 3.6, "spread": 1.6}}}, "log10 of the defect's own diffusion coefficient at 300 °C, in cm²/s": {"r²SCAN": -14.3, "PBEsol": -14.4, "RPBE": -12.7}, "limiting saddle, in r²SCAN": {"moving atoms": [{"element": "Si", "off the straight line": 0.4, "neighbours": {"Si": "2 at 2.31, 1 at 2.39"}, "Bader charge": -0.1}, {"element": "Si", "off the straight line": 0.27, "neighbours": {"Si": "1 at 2.34, 1 at 2.39", "Nb": "1 at 2.58, 1 at 2.72"}, "Bader charge": -0.3}], "structure": {"elements, in order": "Si16Nb8Si33Nb16", "positions": [[5.4849, 5.4681, 6.5], [5.4849, 2.8358, 6.5], [3.2909, 3.4939, 7.6398], [7.6788, -3.4939, 7.6398], [3.2909, 0.6581, 7.7573], [7.6788, -0.6581, 7.7573], [5.4849, 1.3162, 8.8971], [12.0667, -1.3162, 8.8971], [5.4849, -2.8358, 6.5], [5.4849, -5.4681, 6.5], [9.8728, 3.4939, 7.6398], [7.6788, 4.81, 7.6398], [9.8728, 0.6581, 7.7573], [1.097, -0.6581, 7.7573], [12.0667, 1.3162, 8.8971], [5.4849, -1.3162, 8.8971], [5.4849, 0.0, 6.5], [7.6788, -6.2279, 7.6986], [9.8728, -2.076, 7.6986], [5.4849, 4.1519, 8.8971], [12.0667, 0.0, 6.5], [7.6788, 2.076, 7.6986], [3.2909, -2.076, 7.6986], [5.4849, -4.1519, 8.8971], [9.8754, -0.6592, 9.984], [1.0829, 0.6635, 9.9844], [9.8521, -3.4827, 10.0748], [7.6869, -4.8129, 10.0929], [5.4922, 5.4701, 11.3134], [5.4835, 2.8692, 11.2784], [3.2862, 3.4958, 12.4166], [7.6942, -3.5008, 12.4257], [3.2422, 0.6414, 12.4622], [7.6667, -0.674, 12.5819], [5.3775, 1.3263, 13.4222], [12.0614, -1.407, 13.7587], [9.9079, -0.6208, 14.6637], [1.1496, 0.6742, 14.7688], [9.8723, -3.4797, 14.837], [7.7677, -4.8493, 14.8429], [3.2888, -0.6611, 9.9686], [7.6793, 0.6692, 9.9872], [3.2779, -3.4902, 10.0886], [7.6971, 3.4834, 10.1065], [5.4968, -2.8591, 11.3232], [5.4739, -5.4654, 11.3259], [9.8795, 3.5159, 12.4271], [7.687, 4.8399, 12.3992], [9.8204, 0.6773, 12.5249], [1.086, -0.6498, 12.5395], [5.4919, -6.9069, 13.7873], [5.4801, -1.4399, 13.7883], [3.3628, -0.5683, 14.7244], [8.089, 0.1759, 15.9049], [3.3954, -3.373, 14.9098], [7.8616, 3.7597, 14.768], [6.5727, 1.9221, 15.3027], [7.6726, -2.0656, 10.1154], [3.289, 2.087, 10.0799], [5.4904, -0.0374, 11.2775], [7.688, -6.2295, 12.4595], [9.8592, -2.0725, 12.4385], [5.4983, 4.1268, 13.689], [7.7573, -2.1391, 14.8106], [3.355, 2.0884, 14.7508], [7.6744, 6.232, 10.0906], [9.8819, 2.0746, 10.1022], [12.0572, 0.0006, 11.3358], [7.6748, 2.1335, 12.5243], [3.2824, -2.0654, 12.4558], [5.5053, -4.1621, 13.6944], [7.7969, 6.3082, 14.7618], [9.7296, 2.0316, 14.7693]]}}}, "across [001]": {"the hops in one period of r²SCAN's route, each in some orientation and sense": [4, 2, 1, 1, 2], "limiting hop": {"r²SCAN": 4, "PBEsol": 4, "RPBE": 4}, "migration barrier, eV": {"r²SCAN": 1.42, "PBEsol": 1.28, "RPBE": 1.21, "spread": "0.21 eV, or 16% of their mean size"}, "rates": {"r²SCAN unstable mode, i THz": 3.4, "r²SCAN Vineyard prefactor from form 1, in the fixed cell, THz": 160.0, "log10 of the passages over one such saddle each way, per second, over the number of defects in the lowest form": {"100 °C": {"r²SCAN": -5.0, "PBEsol": -3.0, "RPBE": -2.2, "spread": 2.8}, "300 °C": {"r²SCAN": 1.7, "PBEsol": 3.0, "RPBE": 3.6, "spread": 1.9}, "400 °C": {"r²SCAN": 3.6, "PBEsol": 4.7, "RPBE": 5.1, "spread": 1.5}}}, "log10 of the defect's own diffusion coefficient at 300 °C, in cm²/s": {"r²SCAN": -12.4, "PBEsol": -11.2, "RPBE": -10.6}, "limiting saddle, in r²SCAN": {"moving atoms": [{"element": "Si", "off the straight line": 0.06, "neighbours": {"Nb": "1 at 2.61", "Si": "2 at 2.64"}, "Bader charge": -0.3}], "structure": {"elements, in order": "Si16Nb8Si33Nb16", "positions": [[5.4849, 5.4681, 6.5], [5.4849, 2.8358, 6.5], [3.2909, 3.4939, 7.6398], [7.6788, -3.4939, 7.6398], [3.2909, 0.6581, 7.7573], [7.6788, -0.6581, 7.7573], [5.4849, 1.3162, 8.8971], [12.0667, -1.3162, 8.8971], [5.4849, -2.8358, 6.5], [5.4849, -5.4681, 6.5], [9.8728, 3.4939, 7.6398], [7.6788, 4.81, 7.6398], [9.8728, 0.6581, 7.7573], [1.097, -0.6581, 7.7573], [12.0667, 1.3162, 8.8971], [5.4849, -1.3162, 8.8971], [5.4849, 0.0, 6.5], [7.6788, -6.2279, 7.6986], [9.8728, -2.076, 7.6986], [5.4849, 4.1519, 8.8971], [12.0667, 0.0, 6.5], [7.6788, 2.076, 7.6986], [3.2909, -2.076, 7.6986], [5.4849, -4.1519, 8.8971], [9.8757, -0.659, 9.9883], [1.0911, 0.6616, 9.9845], [9.8643, -3.4848, 10.0911], [7.6999, -4.8143, 10.0787], [5.4935, 5.4586, 11.3329], [5.4763, 2.8452, 11.3329], [3.2747, 3.4997, 12.4348], [7.6823, -3.4834, 12.4243], [3.2806, 0.6669, 12.5234], [7.6824, -0.6552, 12.5527], [5.517, 1.3961, 13.771], [12.0346, -1.3962, 13.7711], [9.8483, -0.634, 14.7923], [1.0854, 0.5954, 14.7315], [9.7898, -3.4745, 14.8528], [7.6595, -4.8323, 14.8775], [3.2968, -0.6617, 9.9845], [7.6759, 0.659, 9.9883], [3.2698, -3.4896, 10.0786], [7.6873, 3.4847, 10.0911], [5.4956, -2.825, 11.2675], [5.4741, -5.4789, 11.2675], [9.8693, 3.4834, 12.4243], [7.6951, 4.8041, 12.4349], [9.8693, 0.6551, 12.5528], [1.1073, -0.6669, 12.5235], [5.5038, -6.9558, 13.6798], [5.466, -1.3481, 13.6798], [3.3024, -0.5955, 14.7313], [7.7033, 0.6338, 14.7922], [3.3103, -3.4714, 14.8775], [7.7619, 3.4743, 14.853], [5.485, -4.1521, 16.2106], [7.6846, -2.0756, 10.0814], [3.2958, 2.0807, 10.0922], [5.4912, 0.0147, 11.3186], [7.6759, -6.2244, 12.4577], [9.8529, -2.074, 12.4688], [5.4849, 4.1518, 13.7046], [3.2076, 2.0804, 14.7527], [7.674, 6.2232, 10.0922], [9.867, 2.0756, 10.0814], [12.0603, -0.0148, 11.3186], [7.6988, 2.0739, 12.4689], [3.2938, -2.0794, 12.4576], [5.4849, -4.152, 13.5966], [7.7622, 6.2233, 14.7527], [9.8974, 2.0851, 14.7994], [7.6543, -2.0853, 14.7993]]}}}}, "for reference, copper's adatom on (111), calculated alike": {"migration barrier, eV": {"r²SCAN": 0.05, "PBEsol": 0.05, "RPBE": 0.05}, "activation energy, with its formation, eV": {"r²SCAN": 0.94, "PBEsol": 0.99, "RPBE": 0.75}}, "doubts": ["Some of these results are doubtful; see the notes after them."], "notes_on_the_results": {"doubts": ["In r²SCAN the Si adatom on (11-20) forms for under 0.15 eV, so in equilibrium this face wouldn't stay as it was cut."]}, "run_times": ["r²SCAN relaxation of the crystal, and its stresses in each functional, in the DFT code (9 atoms): 58 s on 16 vCPUs (AMD EPYC).", "r²SCAN relaxation of the clean face in the DFT code (36 atoms): 27 s on 16 vCPUs (AMD EPYC).", "r²SCAN relaxation, 8 runs (72 to 73 atoms): 8 to 13 s each on one H100.", "r²SCAN single point, with a search for lower electronic states, in the DFT code, 14 runs (72 to 73 atoms): 15 to 30 s each on one H100.", "PBEsol single point, with a search for lower electronic states, in the DFT code, 14 runs (72 to 73 atoms): 12 to 18 s each on one H100.", "RPBE single point, with a search for lower electronic states, in the DFT code, 14 runs (72 to 73 atoms): 12 to 22 s each on one H100.", "r²SCAN vibrations in the DFT code (72 atoms): 55 s on one H100.", "search for forms and paths on a learned potential (73 atoms): 626 s on 16 vCPUs (Intel Xeon).", "r²SCAN single points on proposed structures in the DFT code, 6 runs (73 atoms): 9 to 14 s each on one H100.", "r²SCAN climbing-image elastic band in the DFT code, 8 runs (73 atoms): 15 to 26 s each on one H100.", "r²SCAN vibrations, for some of the atoms, in the DFT code, 12 runs (73 atoms): 51 to 65 s each on one H100.", "search for forms and paths on a learned potential (73 atoms): 656 s on 32 vCPUs (AMD EPYC)."]}